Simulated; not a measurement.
{"formula": "PaCl4", "space_group": "I4_1/amd", "property": "altermagnetism and spin splitting", "method": {"name": "r²SCAN+rVV10", "program": "dft", "known_error": "Its classing of a given order agreed with a second analysis for all 137 antiferromagnets in our tests, so it is as sure as the calculated order and structure."}, "notes": ["The values leave out spin–orbit coupling.", "The remaining notes are on the crystal's structure and ground state.", "Few compounds of Pa have been made, so a missing competing phase is likelier than usual.", "A partly filled 5f shell has several states in r²SCAN, and a calculation can end in one that is up to 0.1 eV per atom above the lowest, with another gap and another ranking of the magnetic orders.", "The moments on protactinium are the spins alone, without the orbital moment, which opposes the spin and is usually as large or larger. The real moments on protactinium, and their order, may be quite different, or they may vanish.", "r²SCAN puts the filled 5f levels of protactinium too high and the empty ones too low, so the real gap may be much wider than r²SCAN's, as it was by 1.5 to 2 eV in our tests of three dioxides.", "With spin–orbit coupling a gap in r²SCAN+rVV10 is usually too narrow, so it needn't be nearer the real one than the gap without.", "r²SCAN+rVV10 can choose the wrong magnetic order, or give one to a crystal that really has none."], "structure": {"origin_choice": 2, "cell": {"a": 8.384, "c": 7.481}, "sites": [["Pa", "4a", 0, 0.75, 0.125], ["Cl", "16h", 0, 0.0619, 0.2009]], "relaxed_in": "r²SCAN+rVV10", "starting_structure": "a measured one from the Crystallography Open Database"}, "values": {"is_altermagnet": false, "largest_spin_moment_within_a_sphere_μB": 0.92}, "ground_state": {"method": "r²SCAN+rVV10", "program": "dft", "energy_above_hull_meV_per_atom": 0, "magnetic_order": "antiferromagnetic"}, "notes_on_the_results": {"notes": ["In the calculated order, spins are opposed in all of the Pa–Pa pairs at 4.59 Å. The real crystal's pattern can be another.", "It isn't an altermagnet, since an inversion takes one spin's atoms to the other's, which makes the two spins' bands the same at every k-point. None of the orders that were searched is one."]}}